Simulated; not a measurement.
{"formula": "PtS", "space_group": "P4_2/mmc", "property": "point defect", "of": {"defect": "Pt vacancy"}, "method": {"name": "r²SCAN supercell at one k-point, searched from several starting structures in PBEsol, corrected for its size, and set against HSE06's band edges", "program": "VASP 6.6.1, with our DFT code for the band edges and the permittivity, and pydefect 0.10.1 for the correction", "known_error": "This sort of defect wasn't checked systematically, but donors' levels deeper than 0.1 eV were 0.4 eV from measured ones on average, and anion vacancies' 0.6 eV; formation energies were 0.5 eV off for Schottky and Frenkel pairs, nearly all in halides, and a like calculation of neutral oxygen vacancies was 0.8 eV off."}, "notes": ["Charges from +2 to −2 were calculated, in a supercell of 48 atoms whose images lie 9.9 Å apart. There, at one mean-value k-point, away from Γ, VASP relaxed 19 defect structures with PBEsol, and then, with r²SCAN, the best at each charge that the defect held. A relaxation stops, often at its first step in the second functional, once it is predicted to gain under 4 meV more in the first or 8 meV in the second, and that gain is counted. One that runs out of steps may have up to 50 meV left. The size correction (after Kumagai and Oba) uses a static permittivity of 12.3 to 16.5 by axis.", "At a charge of 0 or above, the vacancy's holes can bond the anions around it in many ways. So further starting structures brought those anions together, or moved one towards the empty site. The most promising new structures, if any, were also relaxed in r²SCAN, and count where it finds them clearly lower. A still lower one isn't ruled out."], "caution": "Some of these results are doubtful; see the notes after them.", "structure": {"cell": {"a": 3.495, "c": 6.112}, "sites": [["Pt", "2c", 0, 0.5, 0], ["S", "2e", 0, 0, 0.25]], "relaxed_in": "r²SCAN", "starting_structure": "a measured one from the Crystallography Open Database"}, "values": {"host_band_gap_eV": 1.66, "stable_charges": null, "transition_levels": [{"charges": "0/-1", "above_valence_band_eV": null, "below_conduction_band_eV": null}, {"charges": "-1/-2", "above_valence_band_eV": null, "below_conduction_band_eV": null}], "formation_energy_with_fermi_level_at_valence_band_top_eV": {"0": null, "-1": null, "-2": 3.05}, "formation_energy_with_fermi_level_in_mid_gap_eV": null, "growth_for_these_energies": {"favours_the_defect": "most", "chemical_potentials_from_elements_at_0_K_eV": {"Pt": -0.83}, "in_equilibrium_with": ["solid PtS₂ from the Materials Project"]}, "opposite_growth": {"chemical_potentials_from_elements_at_0_K_eV": {"Pt": 0.0}, "in_equilibrium_with": ["elemental Pt"], "adds_to_formation_energy_eV": 0.83}, "unpaired_electrons": {"0": 0, "-1": 1, "-2": 0}}, "ground_state": {"method": "r²SCAN", "program": "our DFT code", "energy_above_hull_meV_per_atom": 0, "magnetic_order": "none"}, "notes_on_the_results": {"notes": ["Aligned by the mean electrostatic potential, HSE06's valence-band top lies 0.54 eV below r²SCAN's, and its conduction-band bottom 0.42 eV above r²SCAN's, whose gap is 0.70 eV with the supercell's settings. These values leave out spin–orbit coupling, which narrows the ground state's gap by 0.09 eV. Unless it is said below, a deep level stays put while those edges move, so its depth changes by that edge's shift.", "At a charge of −2, its 4 nearest S (at first 2.32 Å away) move about 0.05 Å inwards. At a charge of −1, with one unpaired electron and 66% of the atoms' spin on four S and four Pt, its 4 nearest S (at first 2.32 Å away) move by under 0.05 Å on average. At a charge of 0, its 4 nearest S (at first 2.32 Å away) move by under 0.05 Å on average.", "The following capture's numbers are only for information, and aren't settled, since the energy of one of its two charges isn't. At a charge of −2 the defect can capture a hole from the valence-band top, which frees 0.92 eV. The atoms then move, by 1.5 amu^½ Å in mass-weighted distance, and give 0.10 eV to phonons, so the emission peaks at 0.82 eV. By the forces that set off that motion, the phonons' mean energy is 30 meV, and so the Huang–Rhys factor is 3.2. That makes the band 0.13 eV wide at half its height in the cold, and 0.18 eV at 300 K. The two states' parabolas cross 1.7 eV up, which is the classical barrier to capture without light. Any error in HSE06's gap passes into these energies.", "This method gives each carrier all of its band edge's move from r²SCAN to HSE06, or none of it, though a carrier may really take a part. Carriers that several atoms near the defect share are given none, which may leave the calculated state too low at a charge of 0 and −1. So the energy at a charge of 0 or −1 turns on that, and isn't settled. That leaves the list of stable charges and the levels (0/−1) and (−1/−2) unsettled.", "These numbers aren't settled, and are only for information. The charges that came out stable are 0, −1 and −2. With the Fermi level at the valence-band top, the formation energy came out at 1.54 eV at a charge of 0 and 2.13 eV at −1. Counted from the valence-band top, the runs put the level (0/−1) at 0.59 eV and the level (−1/−2) at 0.92 eV. In mid-gap the formation energy came out at 1.31 eV.", "With the Fermi level less than 0.13 eV below the conduction-band bottom its energy is below zero, so it would form until it had pushed the Fermi level back.", "The remaining notes are on the crystal's structure and ground state.", "Learned potentials relaxed some other structures of this formula and put them higher, and DFT didn't calculate them, so one may still be lower.", "At its size, the gap in r²SCAN is typically 20 to 40% too narrow, by our tests, and can be under half the real one."]}, "run_times": {"this_property": ["Our DFT code, r²SCAN single point (4 atoms, 128 k-points): 7 s on 4 vCPUs (AMD EPYC).", "Our DFT code, HSE06 single point with band energies (4 atoms, 216 k-points, bands at 2 k-points): 18 s on 16 vCPUs (AMD EPYC).", "Our DFT code, r²SCAN single point with band energies (4 atoms, 405 k-points, bands at 4 k-points): 8 s on 4 vCPUs (AMD EPYC).", "Our DFT code, r²SCAN DFPT Γ-point phonons, permittivity and Born charges with their ground state (4 atoms, 486 k-points, 11×11×11 k-mesh for the density and further k-points of its own for the field's response): 31 s on 16 vCPUs (AMD EPYC).", "pydefect, finite-size charge corrections, 17 runs: 2 to 4 s each on 4 vCPUs, summing to 36 s.", "Its runs, timed or not, include those on the perfect crystal, and any on an element, but not those behind its hull of competing phases."]}}